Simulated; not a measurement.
{"material": "amorphous Nd₀.₇Ta₀.₃O₁.₈ on GaN", "family": "amorphous insulators on GaN and silicon carbide", "design": {"channel": "GaN", "host": "Nd", "guest": "Ta", "share": 0.3, "nitrogen": 0}, "what": "one periodic stack of amorphous Nd₀.₇Ta₀.₃O₁.₈ and GaN(0001), with two interfaces", "formula": "Ga120Nd25Ta11H18N120O74", "method": "Quenched from the melt with the learned potential PET-MAD, and partly relaxed in r²SCAN (our DFT code) with the channel's inner planes held. The barriers use this stack's line-up, HSE06 edges for the channel, and dielectric-dependent PBE0 edges for the vibrating glass. The channel is two mirrored halves, whose backs are capped with hydrogen and face each other across a gap.", "check_against_measurements": {"summary": "Barriers for holes were compared with 18 photoemission values from three groups, mostly of simple oxides on GaN. A change of insulator within one group's values was 0.63 eV off, against 1.03 eV for predicting no change, but among the metal oxides alone it was hardly better than predicting no change. Barriers for electrons failed the same check (1.6 eV off, no better than no change), and oxynitrides, the interface's own dipole and the other properties are unchecked.", "properties": {"barrier for holes": {"bar": "missed, with an error in a change of 0.63 eV, where 0.5 was allowed and predicting no change gives 1.03", "least_change_taken_as_resolved": "0.65 eV"}}, "failed": {"barrier for electrons": "an error in a change of 1.63 eV, against a bar of 0.50 and 1.60 for predicting no change"}}, "caveats": ["The learned potential treated Nd as La. DFT has Nd with its 4f shell in the core, so the edges leave out any 4f levels.", "The hybrid's gaps of these glasses can miss those of real films by about 2 eV either way. Silica's is 9.9 eV against a measured 8.9 (Afanas'ev and Stesmans, 2000), and MgO's barriers on GaN are 2.3 eV for holes and 0.1 for electrons, against a measured 1.2 and 2.8 (Supardan and colleagues, 2019)."], "caution": "Some of these results are doubtful; see the notes after them.", "quench_ps": 13.8, "barriers_ev": {"electrons": 1.457, "holes": 0.927}, "r2scan_gap_at_one_k_point_ev": 2.33, "largest_force_left_ev_angstrom": 0.294, "structure_from_learned_potential": {"lattice_angstrom": [[9.567, 5.524, 0.0], [-9.567, 5.524, 0.0], [0.0, 0.0, 46.986]], "sites_fractional": [["Ga", 0.9991, 0.4967, 0.599], ["Ga", 0.1642, 0.8315, 0.5969], ["Ga", 0.9979, 0.9993, 0.5896], ["Ga", 0.1621, 0.3299, 0.5974], ["Ga", 0.333, 0.6678, 0.5897], ["Ga", 0.3386, 0.1726, 0.5962], ["Ga", 0.4975, 0.4979, 0.5966], ["Ga", 0.6629, 0.8309, 0.5992], ["Ga", 0.4985, 0.0066, 0.5992], ["Ga", 0.6703, 0.3421, 0.5956], ["Ga", 0.83, 0.6667, 0.5992], ["Ga", 0.828, 0.1666, 0.6001], ["N", 0.1643, 0.6647, 0.5833], ["N", 0.3306, 0.0006, 0.5839], ["N", 0.167, 0.1666, 0.583], ["N", 0.3284, 0.4975, 0.5832], ["N", 0.4996, 0.8382, 0.5841], ["N", 0.5002, 0.3364, 0.5818], ["N", 0.6637, 0.6663, 0.5841], ["N", 0.8292, 0.9993, 0.5846], ["N", 0.6656, 0.1689, 0.584], ["N", 0.8417, 0.5086, 0.5832], ["N", 0.9976, 0.8321, 0.5832], ["N", 0.9964, 0.3294, 0.5844], ["Ga", 0.1641, 0.6656, 0.5412], ["Ga", 0.3336, 0.0002, 0.5422], ["Ga", 0.1685, 0.1681, 0.5409], ["Ga", 0.333, 0.4982, 0.541], ["Ga", 0.5019, 0.8362, 0.5416], ["Ga", 0.5006, 0.3339, 0.5411], ["Ga", 0.6669, 0.6666, 0.5425], ["Ga", 0.8308, 0.0004, 0.5417], ["Ga", 0.6667, 0.1671, 0.5425], ["Ga", 0.8349, 0.5016, 0.5421], ["Ga", 0.9992, 0.8309, 0.5412], ["Ga", 0.9988, 0.3327, 0.5426], ["N", 0.0, 0.5, 0.5283], ["N", 0.1667, 0.8333, 0.5283], ["N", 0.0, 0.0, 0.5283], ["N", 0.1667, 0.3333, 0.5283], ["N", 0.3333, 0.6667, 0.5283], ["N", 0.3333, 0.1667, 0.5283], ["N", 0.5, 0.5, 0.5283], ["N", 0.6667, 0.8333, 0.5283], ["N", 0.5, 0.0, 0.5283], ["N", 0.6667, 0.3333, 0.5283], ["N", 0.8333, 0.6667, 0.5283], ["N", 0.8333, 0.1667, 0.5283], ["Ga", 0.0, 0.5, 0.4866], ["Ga", 0.1667, 0.8333, 0.4866], ["Ga", 0.0, 0.0, 0.4866], ["Ga", 0.1667, 0.3333, 0.4866], ["Ga", 0.3333, 0.6667, 0.4866], ["Ga", 0.3333, 0.1667, 0.4866], ["Ga", 0.5, 0.5, 0.4866], ["Ga", 0.6667, 0.8333, 0.4866], ["Ga", 0.5, 0.0, 0.4866], ["Ga", 0.6667, 0.3333, 0.4866], ["Ga", 0.8333, 0.6667, 0.4866], ["Ga", 0.8333, 0.1667, 0.4866], ["N", 0.1667, 0.6667, 0.473], ["N", 0.3333, 1.0, 0.473], ["N", 0.1667, 0.1667, 0.473], ["N", 0.3333, 0.5, 0.473], ["N", 0.5, 0.8333, 0.473], ["N", 0.5, 0.3333, 0.473], ["N", 0.6667, 0.6667, 0.473], ["N", 0.8333, 1.0, 0.473], ["N", 0.6667, 0.1667, 0.473], ["N", 0.8333, 0.5, 0.473], ["N", 0.0, 0.8333, 0.473], ["N", 1.0, 0.3333, 0.473], ["Ga", 0.1667, 0.6667, 0.4313], ["Ga", 0.3333, 1.0, 0.4313], ["Ga", 0.1667, 0.1667, 0.4313], ["Ga", 0.3333, 0.5, 0.4313], ["Ga", 0.5, 0.8333, 0.4313], ["Ga", 0.5, 0.3333, 0.4313], ["Ga", 0.6667, 0.6667, 0.4313], ["Ga", 0.8333, 1.0, 0.4313], ["Ga", 0.6667, 0.1667, 0.4313], ["Ga", 0.8333, 0.5, 0.4313], ["Ga", 0.0, 0.8333, 0.4313], ["Ga", 1.0, 0.3333, 0.4313], ["N", 0.0, 0.5, 0.4177], ["N", 0.1667, 0.8333, 0.4177], ["N", 0.0, 0.0, 0.4177], ["N", 0.1667, 0.3333, 0.4177], ["N", 0.3333, 0.6667, 0.4177], ["N", 0.3333, 0.1667, 0.4177], ["N", 0.5, 0.5, 0.4177], ["N", 0.6667, 0.8333, 0.4177], ["N", 0.5, 0.0, 0.4177], ["N", 0.6667, 0.3333, 0.4177], ["N", 0.8333, 0.6667, 0.4177], ["N", 0.8333, 0.1667, 0.4177], ["Ga", 0.0, 0.5, 0.376], ["Ga", 0.1667, 0.8333, 0.376], ["Ga", 0.0, 0.0, 0.376], ["Ga", 0.1667, 0.3333, 0.376], ["Ga", 0.3333, 0.6667, 0.376], ["Ga", 0.3333, 0.1667, 0.376], ["Ga", 0.5, 0.5, 0.376], ["Ga", 0.6667, 0.8333, 0.376], ["Ga", 0.5, 0.0, 0.376], ["Ga", 0.6667, 0.3333, 0.376], ["Ga", 0.8333, 0.6667, 0.376], ["Ga", 0.8333, 0.1667, 0.376], ["N", 0.1667, 0.6667, 0.3624], ["N", 0.3333, 1.0, 0.3624], ["N", 0.1667, 0.1667, 0.3624], ["N", 0.3333, 0.5, 0.3624], ["N", 0.5, 0.8333, 0.3624], ["N", 0.5, 0.3333, 0.3624], ["N", 0.6667, 0.6667, 0.3624], ["N", 0.8333, 1.0, 0.3624], ["N", 0.6667, 0.1667, 0.3624], ["N", 0.8333, 0.5, 0.3624], ["N", 0.0, 0.8333, 0.3624], ["N", 1.0, 0.3333, 0.3624], ["H", 0.3333, 1.0, 0.3407], ["H", 0.1667, 0.1667, 0.3407], ["H", 0.3333, 0.5, 0.3407], ["H", 0.5, 0.8333, 0.3407], ["H", 0.6667, 0.6667, 0.3407], ["H", 0.6667, 0.1667, 0.3407], ["H", 0.8333, 0.5, 0.3407], ["H", 0.0, 0.8333, 0.3407], ["H", 1.0, 0.3333, 0.3407], ["Ga", 0.9999, 0.4938, 0.9986], ["Ga", 0.1663, 0.8342, 0.0001], ["Ga", 0.0001, 0.999, 0.0028], ["Ga", 0.1662, 0.3285, 0.0023], ["Ga", 0.3261, 0.6588, 0.9992], ["Ga", 0.3347, 0.1664, 0.0003], ["Ga", 0.4973, 0.4973, 0.0004], ["Ga", 0.6694, 0.8343, 0.0011], ["Ga", 0.4989, 0.9948, 0.9956], ["Ga", 0.6625, 0.3272, 0.9983], ["Ga", 0.8307, 0.6639, 0.008], ["Ga", 0.8327, 0.1631, 0.0001], ["N", 0.1621, 0.6644, 0.0125], ["N", 0.3345, 0.9988, 0.0127], ["N", 0.1692, 0.1645, 0.0149], ["N", 0.3319, 0.4976, 0.0144], ["N", 0.4958, 0.8273, 0.0122], ["N", 0.5, 0.3319, 0.0135], ["N", 0.6643, 0.6638, 0.0148], ["N", 0.8343, 0.999, 0.015], ["N", 0.6631, 0.1617, 0.0126], ["N", 0.8332, 0.4958, 0.0123], ["N", 0.9987, 0.8299, 0.015], ["N", 0.9991, 0.3316, 0.0141], ["Ga", 0.1663, 0.6662, 0.0547], ["Ga", 0.3349, 0.0003, 0.0546], ["Ga", 0.168, 0.1671, 0.056], ["Ga", 0.3334, 0.5003, 0.0556], ["Ga", 0.4988, 0.8332, 0.0543], ["Ga", 0.5001, 0.333, 0.0551], ["Ga", 0.6646, 0.6665, 0.0565], ["Ga", 0.8333, 0.0004, 0.0559], ["Ga", 0.6654, 0.165, 0.0543], ["Ga", 0.8333, 0.4969, 0.0556], ["Ga", 0.0017, 0.8344, 0.0567], ["Ga", 0.9995, 0.3329, 0.0554], ["N", 0.0, 0.5, 0.0689], ["N", 0.1667, 0.8333, 0.0689], ["N", 0.0, 0.0, 0.0689], ["N", 0.1667, 0.3333, 0.0689], ["N", 0.3333, 0.6667, 0.0689], ["N", 0.3333, 0.1667, 0.0689], ["N", 0.5, 0.5, 0.0689], ["N", 0.6667, 0.8333, 0.0689], ["N", 0.5, 0.0, 0.0689], ["N", 0.6667, 0.3333, 0.0689], ["N", 0.8333, 0.6667, 0.0689], ["N", 0.8333, 0.1667, 0.0689], ["Ga", 0.0, 0.5, 0.1106], ["Ga", 0.1667, 0.8333, 0.1106], ["Ga", 0.0, 0.0, 0.1106], ["Ga", 0.1667, 0.3333, 0.1106], ["Ga", 0.3333, 0.6667, 0.1106], ["Ga", 0.3333, 0.1667, 0.1106], ["Ga", 0.5, 0.5, 0.1106], ["Ga", 0.6667, 0.8333, 0.1106], ["Ga", 0.5, 0.0, 0.1106], ["Ga", 0.6667, 0.3333, 0.1106], ["Ga", 0.8333, 0.6667, 0.1106], ["Ga", 0.8333, 0.1667, 0.1106], ["N", 0.1667, 0.6667, 0.1242], ["N", 0.3333, 1.0, 0.1242], ["N", 0.1667, 0.1667, 0.1242], ["N", 0.3333, 0.5, 0.1242], ["N", 0.5, 0.8333, 0.1242], ["N", 0.5, 0.3333, 0.1242], ["N", 0.6667, 0.6667, 0.1242], ["N", 0.8333, 1.0, 0.1242], ["N", 0.6667, 0.1667, 0.1242], ["N", 0.8333, 0.5, 0.1242], ["N", 0.0, 0.8333, 0.1242], ["N", 1.0, 0.3333, 0.1242], ["Ga", 0.1667, 0.6667, 0.1658], ["Ga", 0.3333, 1.0, 0.1658], ["Ga", 0.1667, 0.1667, 0.1658], ["Ga", 0.3333, 0.5, 0.1658], ["Ga", 0.5, 0.8333, 0.1658], ["Ga", 0.5, 0.3333, 0.1658], ["Ga", 0.6667, 0.6667, 0.1658], ["Ga", 0.8333, 1.0, 0.1658], ["Ga", 0.6667, 0.1667, 0.1658], ["Ga", 0.8333, 0.5, 0.1658], ["Ga", 0.0, 0.8333, 0.1658], ["Ga", 1.0, 0.3333, 0.1658], ["N", 0.0, 0.5, 0.1794], ["N", 0.1667, 0.8333, 0.1794], ["N", 0.0, 0.0, 0.1794], ["N", 0.1667, 0.3333, 0.1794], ["N", 0.3333, 0.6667, 0.1794], ["N", 0.3333, 0.1667, 0.1794], ["N", 0.5, 0.5, 0.1794], ["N", 0.6667, 0.8333, 0.1794], ["N", 0.5, 0.0, 0.1794], ["N", 0.6667, 0.3333, 0.1794], ["N", 0.8333, 0.6667, 0.1794], ["N", 0.8333, 0.1667, 0.1794], ["Ga", 0.0, 0.5, 0.2211], ["Ga", 0.1667, 0.8333, 0.2211], ["Ga", 0.0, 0.0, 0.2211], ["Ga", 0.1667, 0.3333, 0.2211], ["Ga", 0.3333, 0.6667, 0.2211], ["Ga", 0.3333, 0.1667, 0.2211], ["Ga", 0.5, 0.5, 0.2211], ["Ga", 0.6667, 0.8333, 0.2211], ["Ga", 0.5, 0.0, 0.2211], ["Ga", 0.6667, 0.3333, 0.2211], ["Ga", 0.8333, 0.6667, 0.2211], ["Ga", 0.8333, 0.1667, 0.2211], ["N", 0.1667, 0.6667, 0.2347], ["N", 0.3333, 1.0, 0.2347], ["N", 0.1667, 0.1667, 0.2347], ["N", 0.3333, 0.5, 0.2347], ["N", 0.5, 0.8333, 0.2347], ["N", 0.5, 0.3333, 0.2347], ["N", 0.6667, 0.6667, 0.2347], ["N", 0.8333, 1.0, 0.2347], ["N", 0.6667, 0.1667, 0.2347], ["N", 0.8333, 0.5, 0.2347], ["N", 0.0, 0.8333, 0.2347], ["N", 1.0, 0.3333, 0.2347], ["H", 0.3333, 1.0, 0.2564], ["H", 0.1667, 0.1667, 0.2564], ["H", 0.3333, 0.5, 0.2564], ["H", 0.5, 0.8333, 0.2564], ["H", 0.6667, 0.6667, 0.2564], ["H", 0.6667, 0.1667, 0.2564], ["H", 0.8333, 0.5, 0.2564], ["H", 0.0, 0.8333, 0.2564], ["H", 1.0, 0.3333, 0.2564], ["Nd", 0.1926, 0.1069, 0.7953], ["O", 0.8176, 0.159, 0.6391], ["O", 0.9239, 0.0299, 0.7019], ["O", 0.4614, 0.4918, 0.6351], ["O", 0.4872, 0.9744, 0.9572], ["Nd", 0.5464, 0.4506, 0.7999], ["Nd", 0.5053, 0.6878, 0.9369], ["O", 0.1499, 0.8486, 0.9611], ["O", 0.6899, 0.5901, 0.8525], ["O", 0.2752, 0.4411, 0.685], ["O", 0.0942, 0.0847, 0.9133], ["O", 0.9381, 0.5893, 0.8198], ["Ta", 0.4108, 0.1562, 0.8633], ["O", 0.8764, 0.767, 0.9265], ["O", 0.2683, 0.4524, 0.8527], ["O", 0.4517, 0.74, 0.8827], ["Ta", 0.3252, 0.3398, 0.6608], ["O", 0.7044, 0.9952, 0.8335], ["O", 0.9713, 0.3659, 0.7995], ["O", 0.2462, 0.1847, 0.6865], ["O", 0.1592, 0.6024, 0.9062], ["O", 0.1616, 0.2999, 0.6363], ["O", 0.9016, 0.4147, 0.7445], ["O", 0.2909, 0.6171, 0.9601], ["O", 0.3597, 0.2681, 0.8863], ["Nd", 0.616, 0.9649, 0.6716], ["O", 0.507, 0.4024, 0.6875], ["O", 0.2206, 0.0837, 0.8467], ["O", 0.0263, 0.0002, 0.9645], ["O", 0.8138, 0.7095, 0.7059], ["O", 0.5398, 0.5059, 0.7506], ["Nd", 0.0157, 0.6683, 0.9278], ["Ta", 0.2727, 0.5915, 0.8771], ["Nd", 0.5336, 0.7338, 0.7476], ["O", 0.5787, 0.7767, 0.7004], ["Nd", 0.1378, 0.2216, 0.8738], ["O", 0.9589, 0.695, 0.8768], ["Ta", 0.1454, 0.4375, 0.9377], ["O", 0.2364, 0.9479, 0.9097], ["O", 0.5996, 0.5948, 0.9059], ["Nd", 0.4939, 0.9647, 0.8042], ["O", 0.49, 0.0224, 0.638], ["Nd", 0.613, 0.2634, 0.6685], ["O", 0.3318, 0.1668, 0.959], ["O", 0.2873, 0.5433, 0.7494], ["Nd", 0.2998, 0.9495, 0.7398], ["O", 0.8424, 0.1581, 0.9619], ["O", 0.1633, 0.3218, 0.963], ["Nd", 0.6243, 0.7669, 0.8437], ["Nd", 0.7179, 0.4771, 0.7298], ["Nd", 0.3169, 0.341, 0.7293], ["O", 0.4318, 0.0214, 0.6974], ["Nd", 0.8567, 0.9942, 0.9308], ["O", 0.3873, 0.9734, 0.8563], ["Nd", 0.9746, 0.643, 0.6659], ["O", 0.3363, 0.1653, 0.753], ["O", 0.8828, 0.6509, 0.7642], ["O", 0.7603, 0.1731, 0.6974], ["O", 0.8339, 0.6979, 0.6377], ["Nd", 0.994, 0.3111, 0.6686], ["O", 0.0111, 0.3063, 0.912], ["Nd", 0.6368, 0.6494, 0.6666], ["Ta", 0.8549, 0.1697, 0.8209], ["Nd", 0.8318, 0.1456, 0.7389], ["O", 0.016, 0.1569, 0.8234], ["Nd", 0.2754, 0.0018, 0.6636], ["O", 0.5006, 0.5079, 0.9618], ["O", 0.9796, 0.8821, 0.8109], ["O", 0.6618, 0.3325, 0.9597], ["O", 0.528, 0.2687, 0.8343], ["O", 0.8043, 0.4479, 0.689], ["Ta", 0.9483, 0.893, 0.7175], ["O", 0.0032, 0.4774, 0.9578], ["O", 0.2943, 0.4751, 0.9107], ["O", 0.4504, 0.7287, 0.8072], ["O", 0.11, 0.6106, 0.7707], ["O", 0.8527, 0.2738, 0.8517], ["O", 0.6912, 0.8322, 0.9629], ["O", 0.2045, 0.6521, 0.847], ["Ta", 0.7863, 0.689, 0.8912], ["O", 0.6901, 0.0351, 0.91], ["Ta", 0.8682, 0.798, 0.7799], ["O", 0.7155, 0.3961, 0.7833], ["Nd", 0.7752, 0.2586, 0.9281], ["O", 0.125, 0.6098, 0.7043], ["O", 0.0625, 0.3202, 0.7257], ["Nd", 0.7816, 0.4372, 0.8574], ["O", 0.7988, 0.8561, 0.8797], ["O", 0.148, 0.8109, 0.6352], ["O", 0.5478, 0.1926, 0.8937], ["O", 0.4803, 0.9113, 0.7562], ["Nd", 0.4588, 0.9519, 0.9097], ["Nd", 0.13, 0.8227, 0.8418], ["O", 0.7987, 0.8787, 0.7513], ["Ta", 0.9141, 0.4922, 0.7859], ["O", 0.3133, 0.3596, 0.7944], ["Nd", 0.2373, 0.5219, 0.8048], ["O", 0.7465, 0.1271, 0.7861], ["O", 0.6847, 0.3924, 0.6322], ["O", 0.7749, 0.4821, 0.9053], ["O", 0.2757, 0.9452, 0.7965], ["O", 0.3568, 0.2026, 0.6351], ["O", 0.0147, 0.4872, 0.638], ["Nd", 0.5209, 0.3712, 0.9266], ["O", 0.6382, 0.822, 0.6375], ["Ta", 0.1782, 0.0205, 0.9402], ["Ta", 0.1075, 0.5074, 0.7356], ["O", 0.0457, 0.9392, 0.7543], ["O", 0.6898, 0.7057, 0.7966], ["O", 0.0956, 0.8802, 0.7001]]}, "structure_after_r2scan": {"lattice_angstrom": [[9.567, 5.524, 0.0], [-9.567, 5.524, 0.0], [0.0, 0.0, 46.986]], "sites_fractional": [["Ga", 0.9962, 0.4945, 0.6], ["Ga", 0.164, 0.832, 0.598], ["Ga", 0.9967, 0.9975, 0.5902], ["Ga", 0.1625, 0.3291, 0.5983], ["Ga", 0.3315, 0.6657, 0.5906], ["Ga", 0.3345, 0.1709, 0.5965], ["Ga", 0.4977, 0.4981, 0.5983], ["Ga", 0.6632, 0.8303, 0.5995], ["Ga", 0.4972, 0.0006, 0.5991], ["Ga", 0.6651, 0.331, 0.5993], ["Ga", 0.8291, 0.6641, 0.5997], ["Ga", 0.8303, 0.1639, 0.6004], ["N", 0.1626, 0.6638, 0.584], ["N", 0.3303, 0.0003, 0.584], ["N", 0.1644, 0.1656, 0.5828], ["N", 0.3297, 0.4967, 0.5838], ["N", 0.4988, 0.8338, 0.5838], ["N", 0.5009, 0.3356, 0.5834], ["N", 0.6635, 0.6649, 0.5845], ["N", 0.8288, 0.9971, 0.584], ["N", 0.6657, 0.1637, 0.5844], ["N", 0.8333, 0.4997, 0.5849], ["N", 0.9963, 0.8296, 0.5835], ["N", 0.9974, 0.33, 0.5847], ["Ga", 0.164, 0.6657, 0.5418], ["Ga", 0.3336, 0.0003, 0.5425], ["Ga", 0.168, 0.168, 0.5411], ["Ga", 0.3333, 0.498, 0.5416], ["Ga", 0.5018, 0.8356, 0.5418], ["Ga", 0.5016, 0.3343, 0.5422], ["Ga", 0.6666, 0.6664, 0.5429], ["Ga", 0.8308, 0.0002, 0.5419], ["Ga", 0.6669, 0.1669, 0.5431], ["Ga", 0.833, 0.4996, 0.5432], ["Ga", 0.999, 0.8308, 0.5416], ["Ga", 0.9989, 0.3328, 0.543], ["N", 0.0, 0.5, 0.5283], ["N", 0.1667, 0.8333, 0.5283], ["N", 0.0, 0.0, 0.5283], ["N", 0.1667, 0.3333, 0.5283], ["N", 0.3333, 0.6667, 0.5283], ["N", 0.3333, 0.1667, 0.5283], ["N", 0.5, 0.5, 0.5283], ["N", 0.6667, 0.8333, 0.5283], ["N", 0.5, 0.0, 0.5283], ["N", 0.6667, 0.3333, 0.5283], ["N", 0.8333, 0.6667, 0.5283], ["N", 0.8333, 0.1667, 0.5283], ["Ga", 0.0, 0.5, 0.4866], ["Ga", 0.1667, 0.8333, 0.4866], ["Ga", 0.0, 0.0, 0.4866], ["Ga", 0.1667, 0.3333, 0.4866], ["Ga", 0.3333, 0.6667, 0.4866], ["Ga", 0.3333, 0.1667, 0.4866], ["Ga", 0.5, 0.5, 0.4866], ["Ga", 0.6667, 0.8333, 0.4866], ["Ga", 0.5, 0.0, 0.4866], ["Ga", 0.6667, 0.3333, 0.4866], ["Ga", 0.8333, 0.6667, 0.4866], ["Ga", 0.8333, 0.1667, 0.4866], ["N", 0.1667, 0.6667, 0.473], ["N", 0.3333, 1.0, 0.473], ["N", 0.1667, 0.1667, 0.473], ["N", 0.3333, 0.5, 0.473], ["N", 0.5, 0.8333, 0.473], ["N", 0.5, 0.3333, 0.473], ["N", 0.6667, 0.6667, 0.473], ["N", 0.8333, 1.0, 0.473], ["N", 0.6667, 0.1667, 0.473], ["N", 0.8333, 0.5, 0.473], ["N", 0.0, 0.8333, 0.473], ["N", 1.0, 0.3333, 0.473], ["Ga", 0.1667, 0.6667, 0.4313], ["Ga", 0.3333, 1.0, 0.4313], ["Ga", 0.1667, 0.1667, 0.4313], ["Ga", 0.3333, 0.5, 0.4313], ["Ga", 0.5, 0.8333, 0.4313], ["Ga", 0.5, 0.3333, 0.4313], ["Ga", 0.6667, 0.6667, 0.4313], ["Ga", 0.8333, 1.0, 0.4313], ["Ga", 0.6667, 0.1667, 0.4313], ["Ga", 0.8333, 0.5, 0.4313], ["Ga", 0.0, 0.8333, 0.4313], ["Ga", 1.0, 0.3333, 0.4313], ["N", 0.0, 0.5, 0.4177], ["N", 0.1667, 0.8333, 0.4177], ["N", 0.0, 0.0, 0.4177], ["N", 0.1667, 0.3333, 0.4177], ["N", 0.3333, 0.6667, 0.4177], ["N", 0.3333, 0.1667, 0.4177], ["N", 0.5, 0.5, 0.4177], ["N", 0.6667, 0.8333, 0.4177], ["N", 0.5, 0.0, 0.4177], ["N", 0.6667, 0.3333, 0.4177], ["N", 0.8333, 0.6667, 0.4177], ["N", 0.8333, 0.1667, 0.4177], ["Ga", 0.0, 0.5, 0.376], ["Ga", 0.1667, 0.8333, 0.376], ["Ga", 0.0, 0.0, 0.376], ["Ga", 0.1667, 0.3333, 0.376], ["Ga", 0.3333, 0.6667, 0.376], ["Ga", 0.3333, 0.1667, 0.376], ["Ga", 0.5, 0.5, 0.376], ["Ga", 0.6667, 0.8333, 0.376], ["Ga", 0.5, 0.0, 0.376], ["Ga", 0.6667, 0.3333, 0.376], ["Ga", 0.8333, 0.6667, 0.376], ["Ga", 0.8333, 0.1667, 0.376], ["N", 0.1667, 0.6667, 0.3624], ["N", 0.3333, 1.0, 0.3624], ["N", 0.1667, 0.1667, 0.3624], ["N", 0.3333, 0.5, 0.3624], ["N", 0.5, 0.8333, 0.3624], ["N", 0.5, 0.3333, 0.3624], ["N", 0.6667, 0.6667, 0.3624], ["N", 0.8333, 1.0, 0.3624], ["N", 0.6667, 0.1667, 0.3624], ["N", 0.8333, 0.5, 0.3624], ["N", 0.0, 0.8333, 0.3624], ["N", 1.0, 0.3333, 0.3624], ["H", 0.3333, 1.0, 0.3407], ["H", 0.1667, 0.1667, 0.3407], ["H", 0.3333, 0.5, 0.3407], ["H", 0.5, 0.8333, 0.3407], ["H", 0.6667, 0.6667, 0.3407], ["H", 0.6667, 0.1667, 0.3407], ["H", 0.8333, 0.5, 0.3407], ["H", 0.0, 0.8333, 0.3407], ["H", 1.0, 0.3333, 0.3407], ["Ga", 0.0015, 0.4957, 0.9969], ["Ga", 0.1657, 0.834, 0.0], ["Ga", 0.0012, 0.0015, 0.0021], ["Ga", 0.1668, 0.3297, 0.0017], ["Ga", 0.3268, 0.66, 0.9988], ["Ga", 0.3345, 0.1646, 0.9982], ["Ga", 0.4976, 0.4996, 0.9998], ["Ga", 0.6742, 0.8377, 0.9994], ["Ga", 0.4971, 0.9889, 0.9943], ["Ga", 0.6633, 0.327, 0.9965], ["Ga", 0.8324, 0.6652, 0.007], ["Ga", 0.8328, 0.1666, 0.9984], ["N", 0.1626, 0.6647, 0.0124], ["N", 0.3357, 0.9987, 0.0121], ["N", 0.1718, 0.1663, 0.0144], ["N", 0.332, 0.4986, 0.0143], ["N", 0.4986, 0.8261, 0.012], ["N", 0.5002, 0.332, 0.0121], ["N", 0.6664, 0.6663, 0.0142], ["N", 0.836, 0.0033, 0.0143], ["N", 0.6611, 0.1605, 0.0115], ["N", 0.8341, 0.4962, 0.0115], ["N", 0.9988, 0.8325, 0.0149], ["N", 0.0003, 0.334, 0.0134], ["Ga", 0.1661, 0.6659, 0.0544], ["Ga", 0.3353, 0.0008, 0.054], ["Ga", 0.1686, 0.1674, 0.0555], ["Ga", 0.3332, 0.5004, 0.0552], ["Ga", 0.4994, 0.833, 0.0539], ["Ga", 0.4998, 0.3326, 0.0541], ["Ga", 0.6648, 0.667, 0.0558], ["Ga", 0.8333, 0.001, 0.0553], ["Ga", 0.6649, 0.1646, 0.0535], ["Ga", 0.8335, 0.4968, 0.0549], ["Ga", 0.0014, 0.8347, 0.0564], ["Ga", 0.9995, 0.3331, 0.0548], ["N", 0.0, 0.5, 0.0689], ["N", 0.1667, 0.8333, 0.0689], ["N", 0.0, 0.0, 0.0689], ["N", 0.1667, 0.3333, 0.0689], ["N", 0.3333, 0.6667, 0.0689], ["N", 0.3333, 0.1667, 0.0689], ["N", 0.5, 0.5, 0.0689], ["N", 0.6667, 0.8333, 0.0689], ["N", 0.5, 0.0, 0.0689], ["N", 0.6667, 0.3333, 0.0689], ["N", 0.8333, 0.6667, 0.0689], ["N", 0.8333, 0.1667, 0.0689], ["Ga", 0.0, 0.5, 0.1106], ["Ga", 0.1667, 0.8333, 0.1106], ["Ga", 0.0, 0.0, 0.1106], ["Ga", 0.1667, 0.3333, 0.1106], ["Ga", 0.3333, 0.6667, 0.1106], ["Ga", 0.3333, 0.1667, 0.1106], ["Ga", 0.5, 0.5, 0.1106], ["Ga", 0.6667, 0.8333, 0.1106], ["Ga", 0.5, 0.0, 0.1106], ["Ga", 0.6667, 0.3333, 0.1106], ["Ga", 0.8333, 0.6667, 0.1106], ["Ga", 0.8333, 0.1667, 0.1106], ["N", 0.1667, 0.6667, 0.1242], ["N", 0.3333, 1.0, 0.1242], ["N", 0.1667, 0.1667, 0.1242], ["N", 0.3333, 0.5, 0.1242], ["N", 0.5, 0.8333, 0.1242], ["N", 0.5, 0.3333, 0.1242], ["N", 0.6667, 0.6667, 0.1242], ["N", 0.8333, 1.0, 0.1242], ["N", 0.6667, 0.1667, 0.1242], ["N", 0.8333, 0.5, 0.1242], ["N", 0.0, 0.8333, 0.1242], ["N", 1.0, 0.3333, 0.1242], ["Ga", 0.1667, 0.6667, 0.1658], ["Ga", 0.3333, 1.0, 0.1658], ["Ga", 0.1667, 0.1667, 0.1658], ["Ga", 0.3333, 0.5, 0.1658], ["Ga", 0.5, 0.8333, 0.1658], ["Ga", 0.5, 0.3333, 0.1658], ["Ga", 0.6667, 0.6667, 0.1658], ["Ga", 0.8333, 1.0, 0.1658], ["Ga", 0.6667, 0.1667, 0.1658], ["Ga", 0.8333, 0.5, 0.1658], ["Ga", 0.0, 0.8333, 0.1658], ["Ga", 1.0, 0.3333, 0.1658], ["N", 0.0, 0.5, 0.1794], ["N", 0.1667, 0.8333, 0.1794], ["N", 0.0, 0.0, 0.1794], ["N", 0.1667, 0.3333, 0.1794], ["N", 0.3333, 0.6667, 0.1794], ["N", 0.3333, 0.1667, 0.1794], ["N", 0.5, 0.5, 0.1794], ["N", 0.6667, 0.8333, 0.1794], ["N", 0.5, 0.0, 0.1794], ["N", 0.6667, 0.3333, 0.1794], ["N", 0.8333, 0.6667, 0.1794], ["N", 0.8333, 0.1667, 0.1794], ["Ga", 0.0, 0.5, 0.2211], ["Ga", 0.1667, 0.8333, 0.2211], ["Ga", 0.0, 0.0, 0.2211], ["Ga", 0.1667, 0.3333, 0.2211], ["Ga", 0.3333, 0.6667, 0.2211], ["Ga", 0.3333, 0.1667, 0.2211], ["Ga", 0.5, 0.5, 0.2211], ["Ga", 0.6667, 0.8333, 0.2211], ["Ga", 0.5, 0.0, 0.2211], ["Ga", 0.6667, 0.3333, 0.2211], ["Ga", 0.8333, 0.6667, 0.2211], ["Ga", 0.8333, 0.1667, 0.2211], ["N", 0.1667, 0.6667, 0.2347], ["N", 0.3333, 1.0, 0.2347], ["N", 0.1667, 0.1667, 0.2347], ["N", 0.3333, 0.5, 0.2347], ["N", 0.5, 0.8333, 0.2347], ["N", 0.5, 0.3333, 0.2347], ["N", 0.6667, 0.6667, 0.2347], ["N", 0.8333, 1.0, 0.2347], ["N", 0.6667, 0.1667, 0.2347], ["N", 0.8333, 0.5, 0.2347], ["N", 0.0, 0.8333, 0.2347], ["N", 1.0, 0.3333, 0.2347], ["H", 0.3333, 1.0, 0.2564], ["H", 0.1667, 0.1667, 0.2564], ["H", 0.3333, 0.5, 0.2564], ["H", 0.5, 0.8333, 0.2564], ["H", 0.6667, 0.6667, 0.2564], ["H", 0.6667, 0.1667, 0.2564], ["H", 0.8333, 0.5, 0.2564], ["H", 0.0, 0.8333, 0.2564], ["H", 1.0, 0.3333, 0.2564], ["Nd", 0.2409, 0.1545, 0.7952], ["O", 0.8377, 0.1508, 0.6389], ["O", 0.9736, 0.0761, 0.6992], ["O", 0.4746, 0.4951, 0.6374], ["O", 0.4754, 0.9414, 0.9567], ["Nd", 0.5821, 0.5114, 0.8031], ["Nd", 0.5092, 0.708, 0.9377], ["O", 0.1357, 0.8424, 0.962], ["O", 0.7068, 0.6342, 0.853], ["O", 0.2364, 0.3932, 0.6883], ["O", 0.1085, 0.0952, 0.9105], ["O", 0.991, 0.6645, 0.8191], ["Ta", 0.453, 0.209, 0.863], ["O", 0.9219, 0.8141, 0.9251], ["O", 0.2913, 0.492, 0.8515], ["O", 0.4627, 0.7726, 0.8871], ["Ta", 0.3343, 0.3431, 0.6625], ["O", 0.7241, 0.0312, 0.8348], ["O", 0.994, 0.4225, 0.807], ["O", 0.3215, 0.2032, 0.6886], ["O", 0.1345, 0.5818, 0.9005], ["O", 0.1727, 0.3169, 0.637], ["O", 0.9216, 0.4532, 0.7473], ["O", 0.2919, 0.621, 0.9597], ["O", 0.3942, 0.3114, 0.8868], ["Nd", 0.6412, 0.9934, 0.6693], ["O", 0.5077, 0.4535, 0.6905], ["O", 0.264, 0.1374, 0.8458], ["O", 0.0303, 0.0179, 0.9641], ["O", 0.8437, 0.7637, 0.7079], ["O", 0.5741, 0.5612, 0.7526], ["Nd", 0.0351, 0.6854, 0.9251], ["Ta", 0.2858, 0.623, 0.8761], ["Nd", 0.5604, 0.7733, 0.746], ["O", 0.6043, 0.811, 0.6997], ["Nd", 0.1723, 0.2627, 0.8757], ["O", 0.9771, 0.7323, 0.8747], ["Ta", 0.1529, 0.4453, 0.9368], ["O", 0.2244, 0.9216, 0.91], ["O", 0.6274, 0.6292, 0.9093], ["Nd", 0.5267, 0.9952, 0.804], ["O", 0.4781, 0.9884, 0.6375], ["Nd", 0.6107, 0.2913, 0.6812], ["O", 0.3285, 0.1534, 0.957], ["O", 0.3192, 0.5847, 0.7437], ["Nd", 0.3455, 0.0052, 0.7405], ["O", 0.8453, 0.1783, 0.9604], ["O", 0.17, 0.331, 0.9625], ["Nd", 0.6427, 0.8074, 0.8465], ["Nd", 0.764, 0.5535, 0.7358], ["Nd", 0.3563, 0.3856, 0.7316], ["O", 0.4675, 0.0442, 0.6972], ["Nd", 0.8715, 0.0256, 0.9299], ["O", 0.4201, 0.0215, 0.8564], ["Nd", 0.9881, 0.6511, 0.6672], ["O", 0.3898, 0.2174, 0.7533], ["O", 0.938, 0.7222, 0.7646], ["O", 0.7816, 0.206, 0.6977], ["O", 0.8305, 0.677, 0.6384], ["Nd", 0.003, 0.3175, 0.6694], ["O", 0.0211, 0.2996, 0.9121], ["Nd", 0.6587, 0.6715, 0.6689], ["Ta", 0.8727, 0.2163, 0.826], ["Nd", 0.8337, 0.1671, 0.7424], ["O", 0.0371, 0.2123, 0.831], ["Nd", 0.3032, 0.0084, 0.663], ["O", 0.5033, 0.5209, 0.9616], ["O", 0.0312, 0.9505, 0.811], ["O", 0.6685, 0.3369, 0.9577], ["O", 0.5765, 0.3347, 0.8361], ["O", 0.7912, 0.4979, 0.6922], ["Ta", 0.9946, 0.9428, 0.7173], ["O", 0.0097, 0.4892, 0.9555], ["O", 0.3035, 0.4954, 0.9096], ["O", 0.4804, 0.7589, 0.8062], ["O", 0.1462, 0.6388, 0.7697], ["O", 0.8453, 0.3064, 0.8564], ["O", 0.7058, 0.8491, 0.9612], ["O", 0.2431, 0.7065, 0.8461], ["Ta", 0.8076, 0.7262, 0.8925], ["O", 0.7016, 0.0635, 0.9098], ["Ta", 0.9097, 0.8612, 0.7814], ["O", 0.7569, 0.4702, 0.7868], ["Nd", 0.7966, 0.2887, 0.9234], ["O", 0.098, 0.5566, 0.6991], ["O", 0.0753, 0.3278, 0.7398], ["Nd", 0.8284, 0.506, 0.8544], ["O", 0.8078, 0.8897, 0.8824], ["O", 0.1466, 0.8221, 0.6364], ["O", 0.5626, 0.2207, 0.897], ["O", 0.5313, 0.9654, 0.7557], ["Nd", 0.4737, 0.9849, 0.9094], ["Nd", 0.1665, 0.877, 0.8441], ["O", 0.8332, 0.9379, 0.7531], ["Ta", 0.956, 0.5495, 0.7875], ["O", 0.3454, 0.4039, 0.7932], ["Nd", 0.2655, 0.5583, 0.8047], ["O", 0.774, 0.1801, 0.7895], ["O", 0.6558, 0.3214, 0.6372], ["O", 0.7984, 0.5173, 0.904], ["O", 0.3204, 0.9949, 0.795], ["O", 0.3308, 0.1935, 0.635], ["O", 0.0077, 0.4915, 0.6389], ["Nd", 0.5459, 0.4019, 0.9267], ["O", 0.6504, 0.8283, 0.6378], ["Ta", 0.1658, 0.012, 0.9386], ["Ta", 0.1215, 0.5152, 0.7359], ["O", 0.0907, 0.0044, 0.7539], ["O", 0.7389, 0.7595, 0.8001], ["O", 0.1312, 0.9056, 0.701]]}, "definitions": "The barrier for holes is the channel's valence edge less the insulator's, and that for electrons is the insulator's conduction edge less the channel's. By our own rule, the glass's valence edge passes over one filled level for every 20 anions, which in oxides usually puts it 0.2 to 0.7 eV under the highest, and with nitrogen can put it further. Its conduction edge passes over up to as many empty levels that are spread over fewer than ten atoms.", "notes_on_the_results": {"known_limit": "Against 12 measured cases on GaN and SiC, ten of this method's conduction edges were within about 0.8 eV, as often high as low. MgO's was about 3 eV too low, and that of an oxide of Al and Ti 1.5 eV too high. So a change in the barrier for electrons between insulators was no better than predicting none. Where our DFT code holds a lanthanide's 4f shell in the core, it uses pslibrary's PAW files with an added f projector. That projector was set by agreement with VASP, so a repeat in VASP isn't wholly independent. "}, "run_times": ["r²SCAN and HSE06 on the channel's crystal in our DFT code (4 atoms): 11 s on 16 vCPUs (Intel Xeon).", "melt, quench and vibrations of the glass with PET-MAD, 6 runs (95 atoms): 1,737 to 1,846 s each on 4 vCPUs (AMD EPYC).", "r²SCAN relaxation of the glass in our DFT code, 6 runs (95 atoms): 216 to 646 s each on 16 vCPUs (AMD EPYC, Intel Xeon).", "levels of the glass in our DFT code, once with HSE06 and twice with dielectric-dependent PBE0, 6 runs (95 atoms): 263 to 421 s each on 16 vCPUs (AMD EPYC, Intel Xeon).", "melt and quench of the insulator on the channel with PET-MAD, 10 runs (278 atoms): 672 to 1,370 s each on 16 vCPUs (AMD EPYC, Intel Xeon).", "r²SCAN relaxation of the stack in our DFT code, 10 runs (368 atoms): 558 to 1,104 s each on 16 vCPUs (AMD EPYC, Intel Xeon)."]}